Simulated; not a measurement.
{"material": "bilayer W₂N₃", "family": "bilayers of layered halides, oxides and other crystals", "design": {"layer": "W2N3"}, "method": "The DFT code. r²SCAN+rVV10 with PAW at 500 eV (700 eV for the lattice) and 0.1 eV of Gaussian smearing, on two layers in about 14 Å or more of vacuum. The lattice and atoms are relaxed, and again with the layers pressed up to 1.2 Å closer, and the lower minimum is kept. Then one layer is moved in steps of 0.1 to 0.25 Å, and the planes of atoms are nudged. Band gaps are found on a k-mesh, where any spin–orbit shift is r²SCAN's, and any shift to HSE06 is interpolated from a mesh that may be coarser.", "check_against_measurements": {"summary": "The gap was compared with those of 43 bulk crystals (Crystallography Open Database), 36 of them with halogens outermost. On the 40 that gave a value it was 0.02 Å too wide on average, and 0.11 Å off in a change between two of them, against 1.0 Å for predicting none. Only three had gaps under 2 Å, which came out about 0.16 Å too narrow, and without them the error is 0.09 Å against 0.46. All but one had at most 8 atoms in a layer's cell, as only half of the list does. The comparison leaves out hydroxides, which are unchecked, and five layers with pnictogens outermost that had been compared earlier, one of which was 1.1 Å wider than its bulk crystal. The stiffnesses were compared with 13 crystals' each, nearly all from a bulk crystal's elastic constants or vibrations, which needn't be a bilayer's. A change in the shear stiffness was off by a factor of 2.3, against 2.7 for predicting none, and one in the normal stiffness by a factor of 2.6, which is no better than predicting none. Without that same pnictogen the factors are 1.5 and 1.9. The work of separation is unchecked.", "properties": {"gap between the layers": {"bar": "met", "least_change_taken_as_resolved": "0.35 Å"}}, "failed": {"normal stiffness": "an error in a change of 0.96 in the logarithm, against a bar of 0.25 and 0.88 for predicting no change"}}, "no_result": "The stack has no clear minimum of energy near its relaxed structure.", "run_times": ["r²SCAN+rVV10 single points (5 atoms): 7 s on 4 vCPUs (AMD EPYC).", "r²SCAN+rVV10 single points (5 atoms): 7 s on 16 vCPUs (AMD EPYC).", "r²SCAN+rVV10 relaxation of the lattice in the DFT code, 2 runs (10 atoms): 34 to 115 s each on 16 vCPUs (AMD EPYC, Intel Xeon).", "r²SCAN+rVV10 relaxation (10 atoms): 7 s on 16 vCPUs (Intel Xeon).", "r²SCAN+rVV10 relaxation, 2 runs (5 atoms): 18 s each on 4 vCPUs (AMD EPYC).", "r²SCAN+rVV10 single points, 6 runs (10 atoms): 61 to 237 s each on 16 vCPUs (AMD EPYC, Intel Xeon)."]}